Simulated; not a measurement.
{"formula": "Au3BiSb", "space_group": "P-1", "property": "Mössbauer parameters", "of": {"nucleus": "197Au"}, "method": {"name": "r²SCAN", "program": "dft", "known_error": "Those of linear gold(I) were 11 to 38% too small, and those of square-planar gold(III) up to 1.9 mm/s off, most of all where the measured one is near zero."}, "notes": ["Spin–orbit coupling is left out, which can move the gradients at and beside Au, Bi and Sb. In our tests it moved some heavy elements' by next to nothing, and Bi's in Bi₂Se₃ by over half.", "Where the asymmetry is near 1, the signs and Vzz's axis say little."], "structure": {"cell": {"a": 5.927, "b": 6.325, "c": 7.325, "alpha": 76.96, "beta": 64.43, "gamma": 66.18}, "sites": [["Au", "2i", 0.289, 0.6287, 0.2088], ["Au", "2i", 0.2983, 0.2041, 0.099], ["Au", "2i", 0.4392, 0.8193, 0.6441], ["Bi", "2i", 0.2188, 0.4293, 0.7165], ["Sb", "1a", 0, 0, 0], ["Sb", "1b", 0, 0, 0.5]], "relaxed_in": "r²SCAN", "starting_structure": "a calculated one from the Alexandria database"}, "values": {"sites": {"Au1": {"isomer_shift_mm_per_s": null, "quadrupole_splitting_mm_per_s": 0.8, "Vzz_1e21_V_per_m2": 6.59, "asymmetry": 0.98}, "Au2": {"isomer_shift_mm_per_s": null, "quadrupole_splitting_mm_per_s": -0.71, "Vzz_1e21_V_per_m2": -6.4, "asymmetry": 0.5, "Vzz_axis": "at 38° to its shortest bond (to Au)"}, "Au3": {"isomer_shift_mm_per_s": null, "quadrupole_splitting_mm_per_s": 0.87, "Vzz_1e21_V_per_m2": 7.35, "asymmetry": 0.84, "Vzz_axis": "at 78° to its shortest bond (to Sb)"}}}, "ground_state": {"method": "r²SCAN", "program": "dft", "energy_above_hull_meV_per_atom": 99, "magnetic_order": "none"}, "notes_on_the_results": {"notes": ["The parameters are for atoms at rest. Velocities are for the γ ray of 77.3 keV. The splitting has the sign of eQVzz, for the ground level's tabulated quadrupole moment Q of +547 mb (Stone, IAEA, INDC(NDS)-0833, 2021). A site's number counts its element's sites in the structure's order.", "At Au1 the isomer shift comes out as +1.82 mm/s.", "At Au1 the asymmetry is so near 1 that the quadrupole splitting and Vzz have no sign.", "At Au2 the isomer shift comes out as +1.90 mm/s.", "At Au3 the isomer shift comes out as +2.28 mm/s.", "By Löwdin's projections in the DFT code, Au1's d orbitals hold 9.72 electrons, and dxy + dx²−y² − (dxz + dyz)/2 − dz² is +0.02, with z along the axis of Vzz; Au2's d orbitals hold 9.70 electrons, and dxy + dx²−y² − (dxz + dyz)/2 − dz² is +0.01, with z along the axis of Vzz; Au3's d orbitals hold 9.68 electrons, and dxy + dx²−y² − (dxz + dyz)/2 − dz² is −0.02, with z along the axis of Vzz. These counts move charge from anions to cations, so they compare only between sites with like neighbours, and to about 0.03 electron. A positive imbalance makes Vzz more positive, but uneven p orbitals, which aren't counted, often outweigh it.", "The isomer shift is against a source in Pt, from the density at the nucleus by a straight line that is fitted to the measured shifts of 12 sites. It misses those by nearly a fifth of their range, so the shift isn't given as a value."]}, "run_times": {"this_property": ["r²SCAN single point with electric field gradients (10 atoms, 1,848 k-points): 2.4 min on 16 vCPUs (Intel Xeon).", "r²SCAN single point with electric field gradients on a coarser k-mesh as a check (10 atoms, 880 k-points): 94 s on 16 vCPUs (Intel Xeon).", "r²SCAN single point (10 atoms, 432 k-points): 64 s on 16 vCPUs (Intel Xeon).", "Together these used 81 vCPU-minutes."]}}